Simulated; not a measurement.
{"formula": "Zn(NO3)2", "space_group": "R-3", "property": "refractive index and optical absorption", "method": {"name": "r²SCAN by independent particles, moved to HSE06's gap, without excitons, local fields, phonons or spin–orbit coupling", "program": "dft", "known_error": "In our tests on 54 crystals with direct gaps over 1.2 eV, it missed the refractive index measured below the gap by 3% on average, while Abbe numbers were about a quarter too high, and absorption near the edge was often only half the measured."}, "notes": ["The nitrate ion also absorbs light near 4.1 eV, by an excitation within the ion, which a band gap leaves out (in water at 303 nm: Holliman et al., 2017, Sci. Rep. 7, 11105).", "Coordinates of k are in the reciprocal axes of the conventional cell.", "The remaining notes are on the crystal's structure and ground state.", "The gap in r²SCAN is typically 20 to 30% too narrow, by our tests."], "values": {"refractive_index_at_long_wavelengths": 1.7, "electronic_permittivity": 2.89, "refractive_index_at_589_nm": 1.73, "refractive_index_at_589_nm_by_polarisation": {"across c": 1.75, "along c": 1.69}, "birefringence_at_long_wavelengths": 0.054, "birefringence_at_589_nm": 0.056, "abbe_number": 38, "onset_of_direct_absorption_at_1_per_μm_eV": 5.5, "onset_above_band_gap_eV": 0.16, "onset_of_direct_absorption_at_10_per_μm_eV": 6.54, "direct_absorption_at_589_nm_per_μm": 0, "efficiency_of_an_ideal_solar_cell_0.5_μm_thick_by_direct_absorption_percent": 0.0}, "structure": {"cell": {"a": 10.478, "c": 12.803}, "sites": [["Zn", "3a", 0, 0, 0], ["Zn", "9e", 0.5, 0, 0], ["N", "6c", 0, 0, 0.335], ["N", "18f", 0.0447, 0.2748, 0.1171], ["O", "18f", 0.0085, 0.8854, 0.6649], ["O", "18f", 0.014, 0.6373, 0.6198], ["O", "18f", 0.0322, 0.6043, 0.1427], ["O", "18f", 0.0685, 0.1692, 0.1146]], "relaxed_in": "r²SCAN", "starting_structure": "a guess, made by putting other elements into another crystal's structure, and relaxing or resizing it with learned potentials"}, "ground_state": {"method": "r²SCAN", "program": "dft", "energy_above_hull_meV_per_atom": 0, "magnetic_order": "none"}, "notes_on_the_results": {"notes": ["Every transition is moved up by 1.53 eV, which makes the least direct gap 5.47 eV, as in HSE06. The band gap in HSE06 is 5.34 eV, and without phonons nothing is absorbed between the two.", "The transition across r²SCAN's least direct gap, at a point near k = (0.25, 0.12, 0.4), is forbidden or nearly so: its Kane energy 2|p|²/m is under 0.01 eV. The first transition at that point whose mean Kane energy is 1 eV or more lies 1.28 eV higher.", "The polarisations' onsets lie close together: their spread, from where one reaches 1 per μm to where all do, is 0.01 eV.", "Up to 12 eV, the mean ε₂, smoothed, has peaks of 7.1 at 7.1 eV, 1.4 at 10.6 eV and 1.3 at 11.7 eV.", "The onsets share the error of HSE06's gap. In our tests on crystals other than halides to which it gave 4 to 6 eV, HSE06 missed 14 measured band gaps by 0.4 eV on average, nearly always too narrow, and 28 edges of absorption by as much, either way."]}, "run_times": {"this_property": ["HSE06 single point with band energies (36 atoms, 3×3×3 k-mesh, bands at 5 k-points): 43 s on 16 vCPUs (AMD EPYC).", "r²SCAN single point with independent-particle optics, 2 runs (36 atoms, 54 k-points): 12 s (1 k-point for the optics, 57 empty bands) and 4.9 min (94 empty bands) on 16 vCPUs (AMD EPYC).", "Together these used 93 vCPU-minutes."]}}